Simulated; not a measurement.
{"formula": "RbAuUTeSe2", "space_group": "Cmcm", "property": "magnetic ordering temperature, exchange couplings and magnons", "method": {"name": "r²SCAN+rVV10 fit to collinear orders' energies, with a classical Monte Carlo", "program": "The DFT code and UppASD 6.0.2", "known_error": "Our tests had too few crystals with such spins to give its error."}, "notes": ["The couplings are from the energies of collinear orders, with the relaxed crystal held. 12 runs were made, in cells of up to 24 atoms. The k-meshes have 32 to 81 points.", "The Curie–Weiss temperature is much rougher than an ordering temperature, and can have the wrong sign where couplings compete.", "With the same couplings, quantum spins S would have mean-field and Curie–Weiss temperatures (S + 1)/S times as large as these classical ones.", "The remaining notes are on the crystal's structure and ground state.", "A partly filled 5f shell has several states in r²SCAN, and a calculation can end in one that is up to 0.1 eV per atom above the lowest, with another gap and another ranking of the magnetic orders.", "The ground state's moments on uranium are the spins alone, without the orbital moments that spin–orbit coupling brings. The real moments on uranium, and their order, may be quite different, or they may vanish.", "r²SCAN puts the filled 5f levels of uranium too high and the empty ones too low, so the real gap may be much wider than r²SCAN's.", "r²SCAN+rVV10 can choose the wrong magnetic order, or give one to a crystal that really has none."], "caution": "Some of these results are doubtful; see the notes after them.", "values": {"neel_temperature_K": null}, "structure": {"cell": {"a": 4.216, "b": 15.724, "c": 11.117}, "sites": [["Rb", "4c", 0, 0.2296, 0.25], ["Au", "4c", 0, 0.5283, 0.25], ["U", "4a", 0, 0, 0], ["Te", "4c", 0, 0.9148, 0.25], ["Se", "8f", 0, 0.3813, 0.5546]], "relaxed_in": "r²SCAN+rVV10", "starting_structure": "a calculated one from the Open Quantum Materials Database"}, "ground_state": {"method": "r²SCAN+rVV10", "program": "dft", "energy_above_hull_meV_per_atom": 15, "magnetic_order": "antiferromagnetic"}, "notes_on_the_results": {"notes": ["Those differ slightly, which adds to the error of any difference between the runs, and can by itself fail a check.", "Because of the f moments of U, none of the figures below is given as a value.", "They are fitted to E = −Σ J e·e over pairs of unit vectors, so a positive J favours parallel spins. There are 4 couplings, out to 8.1 Å, which take in those of longer bonds. Of the couplings, 3 are too small to tell from none, and taken as none. The model lacks a coupling between spins two steps apart along a row of neighbours, at 8.4 Å, which no order in a merely doubled cell can show. The fit misses the energies by 0.46 meV per spin, where those energies span 7.9 meV per spin. So large a misfit could hide weak couplings that matter, so the results are rough. The spins are U 2.0 μB, by the orders' net moments. Spin–orbit coupling is left out, and the functional describes the f moments of U badly, so what follows may be far from the truth.", "The chief couplings in meV, each with the first atom's number of such neighbours: U–U +3.49 (2 at 5.56 Å).", "All of one atom's couplings add up to: U +6.98 meV.", "In the model this order is stable against every small turn, so no spiral, canting or other order lies lower. But the coupling that the model lacks, two steps along a row, can turn such an order into a spiral, and usually lowers the ordering temperature. So a spiral isn't ruled out for the crystal.", "In a classical Monte Carlo (UppASD) it orders at 0.71 K, against 27 K in mean field. Its couplings of over a twentieth of the strongest join the spins only into chains. The Monte Carlo's figure then rests on what little holds the order together, and on the shape of the sample that was simulated, so it isn't given as a value. Whether and where the real crystal orders would also depend on quantum fluctuations and on the anisotropy, which is left out. The Curie–Weiss temperature is +27 K for these classical spins.", "Magnons, by UppASD's linear spin-wave theory without anisotropy: their band is 14 meV wide, and a softer mode lies below the long waves, so no speed is given for them.", "The remaining notes are on the crystal's structure and ground state.", "The ground state's band edges weren't searched for again with spin–orbit coupling, so its gap with that may be too wide."]}, "run_times": {"this_property": ["r²SCAN+rVV10 single point, 9 runs (spin-polarised): from 17 s (12 atoms, 81 k-points) to 1.8 min (24 atoms, 32 k-points) on 16 vCPUs, summing to 9.1 min.", "r²SCAN+rVV10 single point, 3 runs (spin-polarised): from 2.5 min (12 atoms, 81 k-points) to 8.3 min (24 atoms, 40 k-points) on 16 vCPUs (Intel Xeon), summing to 16 min.", "UppASD, classical Heisenberg Monte Carlo temperature scan with the model's ground state and spin waves (4 spins and 4 couplings per cell, supercells of some thousands of spins): 28 s on 16 vCPUs (AMD EPYC).", "Together these used 6.9 vCPU-hours."]}}